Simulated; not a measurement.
{"formula": "La2Ga2Sn", "space_group": "P4/mbm", "property": "orbital make-up of the electronic states", "method": {"name": "r²SCAN, with Löwdin's projections of the states", "program": "our DFT code", "known_error": "In our tests on 61 crystals, our DFT code and VASP agreed within 0.05 eV on a centre and 1 point on a share nine times in ten, but another choice of orbitals often changes a share by 10 to 60% of itself, and typically moves a centre by 0.1 eV, or by 0.3 for an early metal's d and 0.7 for a metal's p."}, "notes": ["Our DFT code projects the states on free atoms' orbitals, made orthogonal by Löwdin's method, and our own script averages over energy, so counts and shares are approximate.", "A shell's centre is the mean energy of the middle 80% of its filled states, over all its element's atoms, and its marks are the means around their 10% and 90% points. Its count includes its share of the bonds, so a formally empty shell has one too.", "Energies are from the Fermi level, and states are counted down to −12 eV, or −17 for La 5d, Ga 4s, Ga 4p, Sn 5s and Sn 5p. A shell may have gaps between its marks, so its centre is a mean and needn't be a level. Weight in a distant band can pull a mark far out, and the centre too.", "Densities of states are of both spins, and are converged to about 5%, except beside narrow peaks and in dips. Those at the Fermi level are averaged over about 0.1 eV, so beside a steep edge they take in its tail.", "The rest of the states lies in shells that aren't named, such as most elements' outer s, or in no orbital, as between the atoms. Most metals' empty p shells aren't projected on, so their neighbours' counts and shares take in part of that weight.", "The d shell of La is wide enough to take in part of the neighbours' states, so its weight in the filled states and at the Fermi level can be too high.", "The f shell of La is empty in the free atom, so its count is mixed in from other states, and its weight in the filled states and at the Fermi level depends much on the projection.", "These states are calculated without spin–orbit coupling, which would split Sn 5p."], "structure": {"cell": {"a": 7.487, "c": 4.709}, "sites": [["La", "4g", 0.1742, 0.6742, 0], ["Ga", "4h", 0.379, 0.879, 0.5], ["Sn", "2b", 0, 0, 0.5]], "relaxed_in": "r²SCAN", "starting_structure": "a calculated one from the Alexandria database"}, "values": {"filled_shells": {"La 5d": {"electrons_per_atom": 2.1, "centre_eV": -1.9, "lower_mark_eV": -6.4, "upper_mark_eV": -0.3}, "La 4f": {"electrons_per_atom": 0.1, "centre_eV": -1.33, "lower_mark_eV": -4.3, "upper_mark_eV": -0.3}, "Ga 4s": {"electrons_per_atom": 1.1, "centre_eV": -6.14, "lower_mark_eV": -8.4, "upper_mark_eV": -2.8}, "Ga 4p": {"electrons_per_atom": 2.1, "centre_eV": -2.13, "lower_mark_eV": -6.6, "upper_mark_eV": -0.5}, "Sn 5s": {"electrons_per_atom": 1.3, "centre_eV": -7.42, "lower_mark_eV": -8.7, "upper_mark_eV": -3.7}, "Sn 5p": {"electrons_per_atom": 2.6, "centre_eV": -2.45, "lower_mark_eV": -5.8, "upper_mark_eV": -1.1}}, "states_at_the_fermi_level_per_eV_per_atom": 0.39, "mean_states_per_eV_per_atom_in_ranges_from_the_fermi_level": {"−1.5 to 0 eV": 0.72, "−0.3 to 0 eV": 0.46, "0 to 0.3 eV": 0.44, "0 to 1.5 eV": 0.61}, "shares_at_the_fermi_level_percent": {"La 5d": 61, "Ga 4p": 19, "Sn 5p": 7, "La 4f": 5, "Sn 5s": 2, "Ga 4s": 1, "the rest": 5}, "states_at_the_fermi_level_per_eV_per_atom_of_its_element": {"La 5d": 0.59, "La 4f": 0.052, "Ga 4s": 0.014, "Ga 4p": 0.18, "Sn 5s": 0.033, "Sn 5p": 0.13}}, "ground_state": {"method": "r²SCAN", "program": "our DFT code", "energy_above_hull_meV_per_atom": 99, "magnetic_order": "none"}, "notes_on_the_results": {"notes": ["Within 1.5 eV of the Fermi level the density of states, per eV and atom and averaged over about 0.1 eV, is highest (1.22) at the upper end of that range. Within 1.5 eV of the Fermi level it is lowest (0.35) at −0.05 eV."]}, "run_times": {"this_property": ["Our DFT code, r²SCAN single point with density of states (10 atoms, 200 k-points, 1,134-point k-mesh for the density of states): 12 s on 16 vCPUs (AMD EPYC)."]}}